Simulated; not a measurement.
{"formula": "LaMg3Co", "space_group": "P2_1/m", "property": "Bader charges", "method": {"name": "r²SCAN, with Bader's analysis of the density", "program": "our DFT code", "known_error": "In our tests on over 100 crystals, our DFT code's and VASP's mean charges of an element differed by 0.01 e in the median, and by about 0.3 e at most, in perchlorates, where our DFT code's match a calculation with all the electrons."}, "notes": ["Sites are numbered by element in the order of the structure's list, and are given only where an element's atoms differ by 0.05 e or more.", "A Bader charge is not an oxidation state: in a salt it's usually smaller, and in an alloy it also counts how the atoms share the space.", "Our own script averages the atoms' charges, and gives any maximum of the density on a bond between two like atoms of a non-metal or metalloid to those atoms.", "Electrons between the atoms, as in an electride, count as an atom's unless the density has a maximum there.", "The remaining notes are on the crystal's structure and ground state.", "r²SCAN puts the magnetic metals Cr, Fe and Co too low in energy beside many of their compounds, so one that has been made can seem unstable, most of all where that element is among its competing phases."], "values": {"mean_charges_e": {"La": 0.86, "Mg": 0.68, "Co": -2.88}, "charges_of_unlike_sites_e": {"Mg1": 0.34, "Mg2": 0.85}, "mean_basin_volumes_Å3": {"La": 25.6, "Mg": 16.6, "Co": 37.0}}, "structure": {"cell": {"a": 5.315, "b": 6.095, "c": 7.134, "beta": 103.77}, "sites": [["La", "2e", 0.0686, 0.25, 0.4117], ["Mg", "2e", 0.0283, 0.25, 0.8938], ["Mg", "4f", 0.4825, 0.5023, 0.2123], ["Co", "2e", 0.6967, 0.25, 0.5193]], "relaxed_in": "r²SCAN", "starting_structure": "a calculated one from the Alexandria database"}, "ground_state": {"method": "r²SCAN", "program": "our DFT code", "energy_above_hull_meV_per_atom": 139, "magnetic_order": "none"}, "run_times": {"this_property": ["Our DFT code, r²SCAN single point with Bader charges (10 atoms, 420 k-points): 23 s on 16 vCPUs (AMD EPYC)."]}}